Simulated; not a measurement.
{"formula": "Ba4NiSbO8", "space_group": "Cmmm", "property": "magnetic ground state among collinear orders", "method": {"name": "r²SCAN+U (U = 2.4 eV on Ni)", "program": "dft", "known_error": "On oxides and halides with a U in our tests, it told rightly whether a magnet has a net moment or is an antiferromagnet in 158 of 184, missed measured ordered moments by 0.3 μB on average, and gave an order to 10 of 11 that really have none. Its competing phases and elements may have used one too. Put on one zero, their energies agreed within 0.13 meV per atom in nine of ten, but about one magnetic run in fifty ended in another state."}, "notes": ["The moments are spins alone, and a site's is that within a sphere whose radius is about 0.4 of its atom's shortest bond.", "A label such as O1 counts that element's sites, in the structure's order.", "The values with spin–orbit coupling rest on a further run, with no atom moved and the spins started along c. All the others leave it out.", "In our tests on oxides, the gap in r²SCAN with a U missed measured ones by 0.5 eV on average, and was about as often too wide as too narrow."], "caution": "Some of these results are doubtful; see the notes after them.", "values": {"magnetic_order": "antiferromagnetic", "kind_of_order_is_decided_in_this_method": true, "net_moment_μB_per_formula_unit": 0.0, "site_moments_μB": {"Ni": [1.22, -1.22], "O1": [0.14, -0.14]}, "with_spin_orbit": {"sizes_of_spin_moments_μB": {"Ni": 1.22}}, "without_it_on_the_same_k_points": {"sizes_of_spin_moments_μB": {"Ni": 1.22}}, "list_of_orders": [{"order": "the ground state's order (spins opposed in all of the Ni–Ni pairs at 5.77 Å and half at 7.16 Å)", "energy_meV_per_magnetic_atom": -14.1}, {"order": "spins opposed in half of the Ni–Ni pairs at 5.77 Å and all at 7.16 Å", "energy_meV_per_magnetic_atom": -5.7}, {"order": "spins opposed in half of the Ni–Ni pairs at 5.77 Å and half at 7.16 Å", "energy_meV_per_magnetic_atom": -5.5}, {"order": "spins opposed in half of the Ni–Ni pairs at 5.77 Å and none at 7.16 Å", "energy_meV_per_magnetic_atom": -5.3}, {"order": "parallel spins", "energy_meV_per_magnetic_atom": 0}]}, "structure": {"cell": {"a": 5.776, "b": 13.111, "c": 5.766}, "sites": [["Ba", "4i", 0, 0.3547, 0], ["Ba", "4j", 0, 0.1424, 0.5], ["Ni", "2a", 0, 0, 0], ["Sb", "2c", 0.5, 0, 0.5], ["O", "4i", 0, 0.1487, 0], ["O", "4j", 0, 0.3473, 0.5], ["O", "8o", 0.2557, 0, 0.2549]], "relaxed_in": "r²SCAN+U (U = 2.4 eV on Ni)", "starting_structure": "a calculated one, made by putting other elements into a structure from the Materials Project or the Crystallography Open Database and relaxing it with the learned potential PET-OMat"}, "ground_state": {"method": "r²SCAN+U", "program": "dft", "energy_above_hull_meV_per_atom": 0}, "notes_on_the_results": {"notes": ["By their coarse meshes of k-points, the list's energies can be several meV off.", "Spins are opposed in all of the Ni–Ni pairs at 5.77 Å and in half at 7.16 Å. The spins form alternating (111) layers, 3.9 Å apart.", "This is the lowest state found from seven collinear starts. The list's distances and energies, per Ni, are from rougher runs with fewer k-points, on the structure relaxed from parallel spins. With the full k-points, and relaxed only where that promised a gain, this state lies 14.2 meV per Ni below parallel spins. Relaxing this order promised next to no gain, so its structure is the one to which the parallel start relaxed. The list leaves out further states, from −0.2 up.", "The electrons with a U may settle in several states, and this is the lowest that a search found in this cell."]}}